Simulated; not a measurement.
{"formula": "LiCeCuP2", "space_group": "P3m1", "property": "effective masses", "method": {"name": "r²SCAN without spin–orbit coupling or phonons, as the bare bands' conductivity masses, averaged over each edge's carriers at 300 K", "program": "The DFT code and BoltzTraP2 26.3.1"}, "notes": ["A carrier's mass is the harmonic mean over directions.", "The distance to the next band is the least at one k-point, among the states within 0.1 eV of the edge.", "Spin–orbit coupling splits a degenerate valence top, and can make the holes' density-of-states mass lighter.", "Coordinates of k are in the reciprocal axes of the conventional cell.", "The remaining notes are on the crystal's structure and ground state.", "r²SCAN leaves the 4f electron of trivalent Ce at the Fermi level, which can make an insulator a metal. A partly filled 4f shell has several states in r²SCAN, and a calculation can end in one that is up to 0.1 eV per atom above the lowest."], "caution": "Some of these results are doubtful; see the notes after them.", "values": {"electron_mass_mₑ": 15, "electron_masses_by_direction_mₑ": {"in the ab plane": 23, "along c": 8.9}, "electron_density_of_states_mass_mₑ": 14, "effective_density_of_conduction_states_at_300_K_per_cm3": 1.3e+21, "conduction_bottom_at": "A", "distance_to_the_next_conduction_band_eV": 0.08, "hole_mass_mₑ": 1.5, "hole_masses_by_direction_mₑ": {"in the ab plane": 1.4, "along c": 1.9}, "hole_density_of_states_mass_mₑ": 3.2, "effective_density_of_valence_states_at_300_K_per_cm3": 1.4e+20, "valence_top_at": "Γ", "distance_to_the_next_valence_band_eV": 0.0}, "structure": {"cell": {"a": 4.027, "c": 6.456}, "sites": [["Li", "1a", 0, 0, 0], ["Ce", "1b", "1/3", "2/3", 0.382], ["Cu", "1c", "2/3", "1/3", 0.7494], ["P", "1a", 0, 0, 0.6312], ["P", "1c", "2/3", "1/3", 0.1252]], "relaxed_in": "r²SCAN", "starting_structure": "a calculated one, made by putting other elements into a structure from the Materials Project or the Crystallography Open Database and relaxing it with the learned potential PET-OMat"}, "ground_state": {"method": "r²SCAN", "program": "dft", "energy_above_hull_meV_per_atom": 33, "magnetic_order": "none"}, "notes_on_the_results": {"notes": ["Two bands meet at the valence top, to within 5 meV.", "HSE06 puts the conduction bottom near k = (0.25, 0, 0.4), so the electrons' masses may differ from these.", "The gap of these bands, 0.55 eV, is well under HSE06's with spin–orbit coupling, 1.08, so their edges may be other states than the real ones, or have other shapes.", "The conduction band may be cerium's 4f, which r²SCAN misplaces.", "The remaining notes are on the crystal's structure and ground state.", "At its size, the gap in r²SCAN is typically 20 to 40% too narrow, by our tests, and can be under half the real one.", "Its Ce comes out tetravalent, with no moment, which is doubtful in a compound without N, O, F or Cl: in our tests Ce was trivalent in all 30 such compounds that had a gap and a measured structure, though most of their formulas ask for that. So the real crystal, if it exists, may have moments on Ce, and then a narrower gap or none, whatever the method's usual error."], "on_the_method": {"known_error": "We have no test on bands as narrow as its electrons', whose masses depend strongly on the functional, and whose real carriers often hop as small polarons."}}, "run_times": {"this_property": ["r²SCAN single point with band energies, 5 runs (5 atoms, 288 k-points): from 12 s (bands at 288 k-points) to 19 s (bands at 259 k-points) on 4 vCPUs, summing to 73 s.", "BoltzTraP2, band interpolation and Boltzmann transport (5 atoms, 10 bands, 587 irreducible k-points): 22 s on 4 vCPUs (AMD EPYC).", "Together these used 6.3 vCPU-minutes."]}}